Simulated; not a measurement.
{"formula": "Y3Rh2", "space_group": "R-3", "property": "relaxed structure and formation energy", "method": {"name": "r²SCAN", "program": "dft", "known_error": "On alloys and other crystals with few anions or none in our tests, it missed measured formation enthalpies by 0.05 eV per atom and volumes by 1.5% on average. Its competing phases and elements may have used any of our builds. Put on one zero, their energies agreed within 0.13 meV per atom in nine of ten, but about one magnetic run in fifty ended in another state."}, "notes": ["A learned potential took the relaxation's first steps, and DFT finished it. No distortion of lower symmetry was looked for, except any that an order of spins or orbitals brings, so the crystal may be unstable against one.", "The hull is built from a list of measured and predicted phases of these elements, in the same method. Most of those were relaxed by a learned potential and then loosely by DFT, which in a few left the potential's cell as it was.", "In our tests the cohesive energies of 22 transition metals missed by 0.4 eV per atom on average, and a compound carries its elements' errors in proportion.", "The states at the Fermi level are averaged over about 0.1 eV.", "A label such as Y1 counts that element's sites, in the structure's order.", "The formation energy is relative to hcp Y (ferromagnetic in r²SCAN, unlike the real metal; the moments lower that metal by about 40 meV per Y atom) and fcc Rh."], "values": {"formation_energy_eV_per_atom": -0.757, "energy_above_hull_meV_per_atom": 7, "cohesive_energy_eV_per_atom": 5.41, "band_gap_eV": 0.0, "states_at_fermi_level_per_eV_per_atom": 0.6, "unenhanced_sommerfeld_coefficient_mJ_per_K2_per_mol_of_atoms": 1.41, "density_g_per_cm3": 6.72, "volume_Å3_per_atom": 23.36, "magnetic_order": "none", "dimensions_of_bonding": 3, "is_polar": false, "nearest_neighbours_Å": {"Y–Rh": 2.81}, "neighbours": {"Y1": "6 Rh at 2.98 Å and 8 Y (2 at 3.34 and 6 at 3.40 Å)", "Y2": "6 Rh (3 at 2.83 and 3 at 3.05 Å) and 4 Y (1 at 3.34 and 3 at 3.47 Å)", "Y3": "5 Rh at 2.81 to 3.18 Å and 3 Y (1 at 3.40, 1 at 3.47 and 1 at 3.58 Å)", "Rh": "8 Y at 2.81 to 3.18 Å and 1 Rh at 2.93 Å"}, "lowest_mixture_of_other_formulas": [{"formula": "Y5Rh3", "space_group": "P4/ncc", "share_of_atoms": 0.8, "formation_energy_eV_per_atom": -0.737, "structure_is_by_analogy": true}, {"formula": "YRh", "space_group": "Pm-3m", "share_of_atoms": 0.2, "formation_energy_eV_per_atom": -0.874, "structure_is_from": "the Materials Project"}], "energy_above_that_mixture_meV_per_atom": 7}, "measured": ["Measured on Rh2Y3 (I4/mcm): band gap 0 eV (a metal, no gap)."], "structure": {"cell": {"a": 8.589, "c": 16.455}, "sites": [["Y", "3a", 0, 0, 0], ["Y", "6c", 0, 0, 0.2029], ["Y", "18f", 0.0133, 0.2605, 0.5945], ["Rh", "18f", 0.0194, 0.6171, 0.5686]], "relaxed_in": "r²SCAN", "before_relaxation": {"source": "a guess, made by putting other elements into another crystal's structure, and relaxing or resizing it with learned potentials", "space_group": "R-3", "cell": {"a": 8.603, "c": 16.42}, "sites": [["Y", "3a", 0, 0, 0], ["Y", "6c", 0, 0, 0.2043], ["Y", "18f", 0.0105, 0.2596, 0.5915], ["Rh", "18f", 0.0169, 0.6202, 0.5706]]}}, "notes_on_the_results": {"notes": ["Another structure of this formula, one from the Materials Project in space group I4/mcm, lies 4 meV per atom above the crystal, which counts as a tie, and its volume is about 2% smaller.", "The relaxed crystal is itself among the listed phases, one built by analogy with a form of Sm₃Rh₂.", "No lower state came from starting with parallel or opposed spins."]}, "run_times": {"relaxation_and_ground_state": ["The learned potential PET-MAD, first guess at the structure, which DFT may not use (15 atoms): 26 s on 4 vCPUs (AMD EPYC).", "r²SCAN single point, 3 runs (15 atoms): from 22 s (128 k-points, light settings) to 40 s (3×3×3 k-mesh, spin-polarised) on 4 vCPUs (Intel Xeon), summing to 87 s.", "r²SCAN single point, 10 runs: from 7 s (15 atoms, 108 k-points, spin-polarised, light settings) to 1.9 min (30 atoms, 4×4×4 k-mesh, spin-polarised, light settings) on 16 vCPUs, summing to 4.0 min.", "r²SCAN relaxation (15 atoms, 5×5×5 k-mesh, 6 steps): 22 s on 16 vCPUs (Intel Xeon).", "r²SCAN single point with band energies (15 atoms, 162 k-points, bands at 112 k-points): 13 s on 16 vCPUs (AMD EPYC).", "Together these used 80 vCPU-minutes."]}}